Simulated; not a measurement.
{"formula": "Ca2CuIrN2", "space_group": "Pmmm", "property": "band gap", "method": {"name": "HSE06, without phonons or spin–orbit coupling, but for the values that name the coupling", "program": "dft", "known_error": "In our tests HSE06 closed several narrow gaps, of up to 0.3 eV, and an optical one of 0.75 eV. A zero can also be false where the real crystal has a lower symmetry."}, "notes": ["The calculation keeps the crystal's symmetry, so it could miss a gap that needs orbitals or charges to order, or atoms to pair."], "values": {"band_gap_eV": 0.0, "band_gap_with_spin_orbit_eV": 0.0}, "structure": {"cell": {"a": 3.693, "b": 3.696, "c": 7.009}, "sites": [["Ca", "2q", 0, 0, 0.2427], ["Cu", "1f", 0.5, 0.5, 0], ["Ir", "1h", 0.5, 0.5, 0.5], ["N", "1b", 0.5, 0, 0], ["N", "1g", 0, 0.5, 0.5]], "relaxed_in": "r²SCAN", "starting_structure": "a calculated one from the Open Quantum Materials Database"}, "ground_state": {"method": "r²SCAN", "program": "dft", "energy_above_hull_meV_per_atom": 7, "band_gap_eV": 0.0, "band_gap_with_spin_orbit_eV": 0.0, "magnetic_order": "none"}, "notes_on_the_results": {"notes": ["When HSE06 is made self-consistent with spin–orbit coupling, there is still no gap."]}, "run_times": {"this_property": ["HSE06 single point with band energies (6 atoms, 144 k-points, bands at 4 k-points): 61 s on 16 vCPUs (AMD EPYC).", "HSE06 single point (6 atoms, 144 k-points): 28 s on 16 vCPUs (AMD EPYC).", "r²SCAN+SOC single point with band energies (6 atoms, 294 k-points, with a search for the band edges over many further k-points): 13 s on 16 vCPUs (AMD EPYC).", "HSE06+SOC single point with band energies (6 atoms, 144 k-points, bands at 1 k-point): 2.8 min on 16 vCPUs (AMD EPYC).", "Together these used 72 vCPU-minutes."]}}